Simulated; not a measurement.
{"material": "amorphous Sb₃₈Te₄₆Se₁₆", "family": "selector and phase-change alloys", "design": {"base": "Te", "second": "Sb", "second_percent": 38, "third": "Se", "third_percent": 16, "fourth": null, "fourth_percent": 0}, "nominal_atomic_percent": {"Sb": 38.0, "Se": 16.0, "Te": 46.0}, "method": "One cell of this glass, which learned potentials quenched from the melt and DFT then relaxed. One cell's values scatter about the glass's. The melts were cooled under a load, which was chosen to bring six trial glasses near their measured densities. So fast a quench leaves more disorder than a real glass has, and the composition may really crystallise or unmix. The cells were relaxed in r²SCAN+rVV10 at one k-point, without spin, first by VASP and then more tightly by our DFT code, which moved this cell's atoms by up to 0.46 Å. The density, the neighbours, the spectrum and HSE06's levels are our DFT code's, of the cells as it left them. The moduli, the formation energy and any dielectric constant are VASP's, of the cells as VASP had left them. A cell counts as relaxed if no force is over 0.15 eV/Å. A learned potential proposes how the ions follow a strain or a field, and directions in which it slides are pinned. That can leave one cell's modulus a fifth too high. The moduli are Voigt's averages, an upper bound. Neighbours are counted within 0.4 Å of the sum of their covalent radii but not across four-membered rings, and their means are over the atoms. The mean bond length averages each kind of bond's median. The formation energy is from the elements' crystals and molecules, whose runs had their own cutoff and k-meshes, with no correction. The electrons' responses are plain r²SCAN's. The spectrum is our DFT code's, of independent electrons on a 2×2×2 mesh, with the empty bands raised by HSE06's shift. Tauc's line is fitted where α is 100,000 to 400,000 per cm. The index is at 1550 nm, from that spectrum alone. The index leaves out the defects' absorption, below the Tauc gap or under 0.25 eV in r²SCAN. From that cut up to the foot of the range of Tauc's fit, or to 0.2 eV above the cut if that is higher, ε₂ is capped by a curve of Tauc's form, (1 − cut/E)², which is scaled to meet the spectrum there, so that ε₂ falls to zero with no step. That shape is a choice. The cut, and the share of ε₂ that the cap keeps, are the whole glass's. A nearly gapless cell's index can be a fifth from the others'. In plain r²SCAN this cell's gap is 0.49 eV at Γ, but 0.32 eV on the spectrum's mesh, so a gap at Γ overstates its band gap.", "check_against_measurements": {"summary": "Against measurements on chalcogenide films and glasses, this method's mean error, and its root-mean-square error in a change, were: density 3% low and 4% (32 cases, and 1 with no value); Young's modulus 14% low and 20% (32 cases); index 7% high and 11% (18 cases); dielectric constant κ 4% high and 24% (8 cases, and 2 with no value); Tauc gap 22% low and 29% (27 cases). Over amorphous materials of all sorts, they were 1% high and 2% for 50 bond lengths, and 1% high and 13% for 53 coordination numbers. Between like materials the Tauc gap did no better than predicting no change. There were too few cases to judge dielectric constant κ. No formation energy or thermal conductivity was compared. The check didn't have the cap on the spectrum, or our DFT code's relaxation, spectra and levels, so the errors with those are untested.", "properties": {"density": {"bar": "met", "least_change_taken_as_resolved": "10%"}, "Young's modulus": {"bar": "missed, with an error in a change of 20%, against a bar of 13% and 44% for predicting no change", "least_change_taken_as_resolved": "22%"}, "refractive index": {"bar": "missed, with an error in a change of 11%, against a bar of 3.5% and 22% for predicting no change", "least_change_taken_as_resolved": "13%"}, "mean bond length": {"bar": "missed, with an error in a change of 2.7% among films, against a bar of 2% and 22% for predicting no change", "least_change_taken_as_resolved": "4%"}, "mean coordination number": {"bar": "missed, with an error in a change of 13% (15% among films), against a bar of 10% and 69% for predicting no change", "least_change_taken_as_resolved": "17%"}}, "failed": {"Tauc gap, between like materials": "an error in a change of 29%, against a bar of 9% and 24% for predicting no change"}}, "atoms_in_the_cell": {"Sb": 38, "Se": 16, "Te": 46}, "density_g_per_cm3": 5.758, "youngs_modulus_gpa": null, "mean_coordination": 2.68, "mean_bond_length_angstrom": 2.838, "formation_energy_ev_per_atom": -0.064, "refractive_index": 4.393, "tauc_gap_ev": null, "bulk_modulus_gpa": null, "shear_modulus_gpa": null, "hse06_gap_between_levels_at_gamma_ev": 0.707, "failures": ["It gave no response to a field. As VASP had left it, its gap in r²SCAN is under 0.25 eV, which is too narrow for a finite field."], "structure_from_the_learned_potential": {"cubic_cell_side_angstrom": 14.857, "positions_angstrom": {"Sb": [[6.235, 1.552, 9.835], [8.755, 11.377, 5.615], [12.261, 9.116, 0.527], [11.208, 3.5, 6.028], [2.508, 9.213, 10.359], [12.051, 6.625, 4.09], [3.563, 5.938, 4.675], [7.947, 9.044, 1.524], [3.936, 5.933, 14.768], [5.806, 0.06, 6.291], [0.743, 7.491, 2.19], [12.864, 14.815, 14.502], [14.011, 1.095, 3.5], [9.484, 13.624, 9.226], [13.684, 10.383, 4.189], [1.829, 12.962, 4.283], [2.853, 13.847, 0.263], [2.541, 2.659, 7.629], [7.424, 3.848, 4.534], [13.37, 10.839, 11.396], [3.806, 2.404, 2.363], [11.508, 6.906, 11.308], [0.076, 5.822, 13.44], [7.424, 9.268, 9.201], [9.024, 10.949, 12.752], [1.242, 13.698, 11.322], [0.267, 11.83, 7.9], [6.029, 12.388, 2.499], [3.037, 3.929, 11.445], [10.448, 2.451, 1.839], [8.705, 1.242, 12.902], [7.966, 4.787, 0.712], [6.643, 7.366, 12.681], [10.529, 13.346, 2.756], [4.182, 10.639, 6.929], [8.378, 7.636, 4.983], [10.581, 2.851, 9.718], [14.322, 4.431, 9.314]], "Se": [[6.121, 4.526, 13.764], [4.419, 13.196, 4.832], [10.096, 14.781, 0.624], [9.565, 9.039, 6.846], [9.779, 4.797, 3.471], [13.305, 4.433, 4.895], [1.972, 0.586, 2.52], [1.144, 6.0, 11.027], [1.772, 10.597, 5.778], [0.214, 9.349, 9.141], [14.742, 9.949, 1.611], [10.011, 3.724, 14.296], [8.18, 11.569, 0.955], [13.39, 8.073, 12.691], [4.098, 6.752, 12.238], [1.64, 7.683, 14.485]], "Te": [[12.64, 6.294, 1.33], [8.736, 1.24, 7.825], [3.295, 11.763, 9.416], [12.584, 10.625, 7.062], [1.189, 2.094, 10.153], [9.552, 8.293, 13.961], [3.247, 8.396, 3.28], [0.474, 0.721, 13.27], [6.195, 10.062, 11.701], [12.915, 2.084, 7.883], [7.072, 5.895, 6.745], [5.474, 8.704, 0.281], [12.756, 7.0, 8.636], [7.217, 12.364, 7.801], [13.405, 13.326, 9.915], [7.605, 13.769, 11.38], [4.041, 14.835, 8.456], [1.505, 5.346, 7.433], [11.32, 12.968, 6.361], [7.752, 6.596, 10.096], [1.006, 11.262, 12.769], [11.081, 9.819, 3.167], [10.407, 5.664, 7.841], [13.818, 13.477, 2.075], [6.437, 9.689, 4.48], [4.601, 2.544, 5.1], [10.046, 10.296, 10.169], [1.791, 4.441, 3.036], [0.392, 14.476, 6.165], [3.327, 11.327, 1.387], [4.857, 3.898, 8.738], [7.482, 2.278, 1.926], [12.381, 4.238, 11.789], [8.077, 3.474, 11.242], [11.157, 0.63, 11.577], [4.09, 13.654, 12.353], [14.458, 7.835, 5.13], [8.002, 14.066, 3.985], [13.395, 2.523, 0.943], [4.796, 1.492, 12.514], [4.197, 8.121, 8.217], [5.491, 14.685, 0.916], [5.953, 5.801, 3.05], [11.222, 0.811, 4.349], [2.129, 3.691, 14.189], [11.854, 11.83, 13.688]]}}, "structure_relaxed_by_dft": {"cubic_cell_side_angstrom": 15.024, "positions_angstrom": {"Sb": [[6.156, 1.574, 10.086], [8.861, 11.461, 5.692], [12.42, 9.213, 0.44], [11.238, 3.576, 5.999], [2.377, 9.282, 10.296], [12.094, 6.789, 4.139], [3.604, 5.834, 4.81], [8.224, 9.494, 1.656], [3.872, 6.053, 14.97], [5.996, 14.986, 6.485], [0.736, 7.601, 2.363], [13.355, 0.104, 14.671], [14.432, 1.061, 3.493], [9.372, 13.936, 9.247], [13.845, 10.636, 4.086], [1.947, 13.058, 4.226], [2.923, 13.503, 0.179], [2.604, 2.645, 7.806], [7.543, 3.827, 4.551], [13.511, 11.096, 11.419], [3.827, 2.36, 2.57], [11.601, 6.96, 11.275], [14.95, 5.999, 13.658], [7.603, 9.215, 9.303], [9.267, 11.011, 12.842], [1.438, 13.851, 11.422], [0.377, 12.111, 7.944], [6.111, 12.711, 2.72], [2.912, 4.174, 11.64], [10.576, 2.386, 1.857], [8.722, 1.03, 13.014], [7.913, 4.748, 0.72], [6.668, 7.373, 12.782], [10.39, 13.423, 2.63], [4.117, 10.623, 6.948], [8.575, 7.688, 5.038], [10.65, 2.947, 9.909], [14.438, 4.438, 9.365]], "Se": [[5.983, 4.489, 14.004], [4.456, 13.271, 4.909], [10.391, 14.984, 0.587], [9.808, 9.211, 6.805], [9.849, 4.814, 3.509], [13.351, 4.606, 4.96], [1.926, 0.618, 2.388], [1.052, 6.097, 11.268], [1.669, 10.812, 5.794], [0.14, 9.629, 9.003], [0.02, 10.06, 1.756], [10.094, 3.629, 14.604], [8.363, 11.99, 0.997], [13.476, 8.176, 12.667], [4.081, 7.058, 12.538], [1.491, 7.794, 14.729]], "Te": [[12.744, 6.479, 1.367], [8.499, 1.282, 7.904], [3.446, 11.76, 9.495], [12.764, 11.285, 7.058], [1.22, 2.178, 10.378], [9.764, 8.481, 14.268], [3.261, 8.331, 3.529], [1.044, 0.537, 13.71], [6.357, 10.035, 11.733], [12.987, 2.241, 7.968], [7.343, 5.908, 6.83], [5.744, 9.084, 0.304], [12.899, 6.998, 8.709], [7.224, 12.364, 7.859], [13.788, 13.643, 10.112], [7.57, 13.868, 11.445], [4.135, 14.933, 8.586], [1.432, 5.289, 7.483], [11.417, 13.687, 6.734], [7.676, 6.547, 10.269], [1.037, 11.355, 12.751], [11.259, 9.926, 3.07], [10.416, 5.816, 7.725], [14.085, 13.675, 2.009], [6.693, 9.835, 4.558], [4.716, 2.433, 5.281], [10.167, 10.256, 10.261], [1.847, 4.429, 3.116], [0.525, 14.703, 5.993], [3.8, 10.86, 1.23], [4.931, 3.888, 8.896], [7.564, 2.246, 1.959], [12.381, 4.26, 11.873], [8.135, 3.379, 11.554], [11.12, 0.564, 11.46], [4.261, 13.593, 12.671], [14.425, 8.099, 5.203], [8.081, 14.421, 4.044], [13.556, 2.611, 0.896], [4.862, 1.335, 12.825], [3.966, 8.099, 8.117], [5.296, 14.848, 1.072], [6.029, 5.816, 3.175], [11.477, 0.566, 4.475], [2.064, 3.871, 14.375], [11.906, 12.095, 13.588]]}}, "structure_as_vasp_had_left_it": {"cubic_cell_side_angstrom": 14.994, "positions_angstrom": {"Sb": [[6.17, 1.634, 10.152], [8.933, 11.524, 5.705], [12.372, 9.206, 0.451], [11.269, 3.494, 6.026], [2.564, 9.352, 10.308], [12.068, 6.642, 4.059], [3.641, 5.814, 4.799], [8.081, 9.429, 1.746], [3.861, 6.049, 14.92], [6.102, 14.964, 6.574], [0.731, 7.543, 2.319], [13.202, 0.055, 14.653], [14.167, 0.991, 3.542], [9.402, 13.88, 9.276], [13.764, 10.512, 4.163], [1.864, 12.968, 4.159], [2.83, 13.612, 0.249], [2.644, 2.745, 7.762], [7.556, 3.801, 4.526], [13.505, 11.053, 11.35], [3.832, 2.279, 2.573], [11.536, 7.061, 11.309], [14.941, 6.037, 13.579], [7.493, 9.235, 9.233], [9.213, 11.013, 12.845], [1.435, 13.835, 11.383], [0.342, 11.924, 7.863], [5.978, 12.691, 2.852], [2.945, 4.112, 11.639], [10.547, 2.384, 1.86], [8.846, 1.114, 13.009], [7.922, 4.729, 0.678], [6.659, 7.391, 12.748], [10.298, 13.294, 2.621], [4.179, 10.726, 6.838], [8.536, 7.709, 5.032], [10.721, 2.993, 9.867], [14.472, 4.563, 9.365]], "Se": [[5.969, 4.446, 13.953], [4.321, 13.408, 4.919], [10.304, 14.884, 0.579], [9.736, 9.205, 6.839], [9.896, 4.759, 3.338], [13.369, 4.484, 4.894], [1.899, 0.568, 2.462], [1.095, 6.109, 11.165], [1.722, 10.66, 5.742], [0.312, 9.45, 9.022], [14.958, 10.007, 1.764], [10.082, 3.618, 14.484], [8.305, 11.939, 1.103], [13.46, 8.241, 12.676], [4.078, 6.983, 12.458], [1.527, 7.817, 14.643]], "Te": [[12.719, 6.437, 1.264], [8.478, 1.287, 7.902], [3.402, 11.888, 9.388], [12.731, 10.842, 7.137], [1.185, 2.218, 10.295], [9.7, 8.468, 14.226], [3.272, 8.281, 3.444], [0.894, 0.587, 13.634], [6.315, 10.059, 11.715], [12.966, 2.175, 7.971], [7.358, 5.871, 6.809], [5.661, 9.213, 0.251], [12.878, 7.141, 8.759], [7.217, 12.348, 7.89], [13.77, 13.568, 9.938], [7.554, 13.93, 11.457], [4.151, 0.031, 8.613], [1.48, 5.41, 7.453], [11.377, 13.21, 6.61], [7.712, 6.58, 10.246], [1.053, 11.351, 12.72], [11.181, 9.833, 3.109], [10.512, 5.816, 7.754], [13.986, 13.585, 2.007], [6.601, 9.768, 4.534], [4.824, 2.443, 5.275], [10.116, 10.307, 10.263], [1.859, 4.372, 3.175], [0.359, 14.476, 6.009], [3.684, 10.924, 1.271], [4.914, 3.989, 8.955], [7.565, 2.216, 1.929], [12.403, 4.324, 11.837], [8.188, 3.441, 11.536], [11.198, 0.576, 11.41], [4.181, 13.639, 12.67], [14.435, 7.937, 5.141], [8.051, 14.398, 4.1], [13.506, 2.569, 0.971], [4.784, 1.432, 12.835], [4.305, 8.227, 8.149], [5.322, 14.791, 1.064], [6.047, 5.784, 3.123], [11.322, 0.717, 4.377], [2.015, 3.876, 14.388], [11.914, 12.089, 13.512]]}}, "notes_on_the_results": {"why_null": "Values of tauc_gap_ev that aren't known to be sound are left out. Values of youngs_modulus_gpa, bulk_modulus_gpa and shear_modulus_gpa that aren't known to be sound are left out."}, "run_times": ["melt and quench on a learned NEP in LAMMPS, and an anneal on PET-MAD-S 1.6, 6 runs (100 atoms): 879 to 1,259 s each on 4 vCPUs (AMD EPYC).", "r²SCAN+rVV10 relaxation in our DFT code, 6 runs (100 atoms): 107 to 297 s each on 8 vCPUs (AMD EPYC, Intel Xeon).", "r²SCAN optical spectrum and HSE06 levels in our DFT code, 6 runs (100 atoms): 133 to 280 s each on 16 vCPUs (AMD EPYC, Intel Xeon)."]}